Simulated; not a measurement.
{"formula": "CuC4H2PO3SBr·H2O", "space_group": "P2_1/c", "property": "a calculation that gave no result", "of": {"calculation": "magnetocrystalline anisotropy", "settings": {"functional": "r2SCAN", "self-consistent": false}}, "method": {"name": "magnetocrystalline anisotropy, for the crystal as relaxed in r²SCAN+rVV10", "program": "dft"}, "notes": ["The remaining notes are on the crystal's structure and ground state.", "r²SCAN binds monovalent Cu in oxides too weakly against divalent Cu and the metal, by about 0.1 eV for each Cu atom in our test against measurement. So it makes Cu₂O unstable against CuO and Cu, though the real one is stable.", "Without a U, the gap in r²SCAN+rVV10 of a compound with moments on an open d shell can be several times too narrow.", "r²SCAN+rVV10 can choose the wrong magnetic order, or give one to a crystal that really has none."], "caution": "The crystal's structure or ground state is in some doubt; see the notes after the results.", "structure": {"cell": {"a": 13.375, "b": 7.752, "c": 7.62, "beta": 95.68}, "sites": [["Cu", "4e", -0.0204, -0.0929, 0.1981], ["H", "4e", 0.1322, 0.1443, 0.3664], ["H", "4e", 0.19, 0.1977, 0.7885], ["H", "4e", 0.2086, 0.0184, 0.0405], ["H", "4e", 0.4952, 0.7035, 0.1437], ["C", "4e", 0.2425, 0.7588, 0.5535], ["C", "4e", 0.2622, 0.5853, 0.559], ["C", "4e", 0.3338, 0.6465, 0.0884], ["C", "4e", 0.4183, 0.7449, 0.1168], ["P", "4e", 0.1168, 0.6589, 0.0215], ["O", "4e", 0.0435, 0.6882, 0.5074], ["O", "4e", 0.1047, 0.5554, 0.8475], ["O", "4e", 0.1081, 0.5429, 0.1793], ["O", "4e", 0.1437, 0.272, 0.3738], ["S", "4e", 0.3872, 0.5415, 0.6024], ["Br", "4e", 0.3429, 0.097, 0.5974]], "relaxed_in": "r²SCAN+rVV10", "starting_structure": "a measured one from the Crystallography Open Database"}, "ground_state": {"method": "r²SCAN+rVV10", "program": "dft", "energy_above_hull_meV_per_atom": 254, "magnetic_order": "antiferromagnetic", "kind_of_order_is_decided_in_this_method": false}, "notes_on_the_results": {"notes": ["The anisotropy is not settled, since second variation couldn't be solved, and self-consistent runs alone aren't made for an order of so low a symmetry. The finest k-mesh has 12 points, with a smearing of 0.05 eV.", "The remaining notes are on the crystal's structure and ground state.", "The crystal's relaxation moved far from the starting structure.", "The magnetic order is undecided, since the lowest states are too close to rank with confidence.", "The gap depends on the order: in r²SCAN+rVV10 and on the same k-points, another state, with a net moment of 0.5 μB per formula unit, has a gap that is 0.05 eV narrower."]}, "run_times": {"this_calculation": ["r²SCAN single point with force-theorem magnetic anisotropy, stopped by an error (64 atoms, 12 k-points, spin-polarised): 3.5 min on 16 vCPUs (AMD EPYC).", "r²SCAN single point (64 atoms, 12 k-points, spin-polarised): 55 s on 16 vCPUs (AMD EPYC).", "pymatgen, Ewald sums of magnetic dipoles: 1 s on 4 vCPUs (AMD EPYC).", "Together these used 71 vCPU-minutes."]}}